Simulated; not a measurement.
{"formula": "BaRhGa3", "space_group": "Imma", "property": "optical response and colour of a metal", "method": {"name": "r²SCAN", "program": "dft", "known_error": "In our tests on 21 metals, its reflectance near 633 nm missed the measured one by 4 percentage points in the median, but by 19 to 28 in copper, TiN and AuAl₂, and in an earlier test by 38 in VN."}, "notes": ["The spectrum is that of independent particles, without local fields or spin–orbit coupling. The free electrons' damping isn't calculated, but taken as 0.1 eV. The transitions between bands are smeared by 0.1 eV, and their lifetimes, which would smooth peaks and dips, are left out.", "A reflectance is a flat surface's at normal incidence, and the colour is that of its mirror reflection in daylight. They and ε are means over polarisations. The film is free-standing and has that mean ε, and the sunlight is AM1.5G. The sphere is far smaller than the wavelength, and a value for a range is a mean over photon energy.", "The lowest plasmon is taken as the first energy at which ε₁ rises through zero with an ε₂ under 2, or under 5 if that zero is sharp. The strongest peak of energy loss can lie far higher. Over 8 eV ε₁ often grazes zero, so the plasmon can be many eV wide, and another zero could have counted. Its energy hasn't been tested against measurement."], "values": {"unscreened_plasma_energy_of_free_electrons_eV": 2.09, "least_unscreened_plasma_energy_over_polarisations_eV": 1.96, "polarisation_of_plasmon_and_onset": "none, as they are those of the mean ε", "lowest_plasmon_eV": 12.12, "interband_onset_eV": null, "reflectance_percent": {"450 nm": 55, "550 nm": 55, "633 nm": 56, "650 nm": 55}, "permittivity_at_633_nm": {"ε1": 6.1, "ε2": 28}, "interband_ε2": {"0.5 eV": 22, "0.75 eV": 27, "1 eV": 28, "1.25 eV": 25, "1.5 eV": 24, "2 eV": 27, "3 eV": 13, "5 eV": 5.5}, "colour_CIELAB": {"L*": 79, "a*": -1, "b*": 1, "C*": 1}, "sunlight_absorbed_by_an_opaque_piece_percent": 46, "daylight_through_a_10_nm_film_percent": 19, "width_of_hyperbolic_range_eV": 0.0, "absorption_of_a_small_sphere_in_water_um2_per_um3": {"400 to 700 nm": 13, "700 to 1350 nm": 4.1}, "mean_interband_ε2_from_800_to_2500_nm": 26}, "structure": {"cell": {"a": 6.286, "b": 9.676, "c": 7.266}, "sites": [["Ba", "4e", 0, 0.25, 0.405], ["Rh", "4a", 0, 0, 0], ["Ga", "4e", 0, 0.25, 0.9174], ["Ga", "8g", 0.25, 0.5539, 0.25]], "relaxed_in": "r²SCAN", "starting_structure": "a calculated one from the Open Quantum Materials Database"}, "ground_state": {"method": "r²SCAN", "program": "dft", "energy_above_hull_meV_per_atom": 30, "magnetic_order": "none"}, "notes_on_the_results": {"notes": ["The free electrons' plasma energy is 2.09 eV (2.0 along a, 2.1 along b and 2.2 along c). The mean ε₁ first rises through zero at 0.36 eV, but with an ε₂ of 35 that is too damped to count as a plasmon. The lowest zero that is sharp, or has little loss, is the plasmon at 12.12 eV.", "Up to 8 eV, the mean ε₂ of the transitions between bands has local peaks of 28 at 0.9 eV and 28 at 2.0 eV. It is already over 1 at 0.3 eV, the lowest energy that is looked at, so no onset is given. A clear window, in which it stays under 1 just above the plasmon, is looked for only where the plasmon lies under 5 eV.", "At 633 nm, depending on the polarisation, it reflects 51% along a, 57% along b and 60% along c, a contrast of 9 points.", "The absorption of a small sphere of it in water has no strong, clear peak between 0.5 and 5 eV, but rises to 91 μm² per μm³ by 5 eV. The sphere's plasmon needs ε₁ near −3.5 and a small ε₂.", "From 1.97 eV to 3.54 eV, ε₁ is negative for one polarisation and positive for another, and that is the widest of several such stretches. But to count as hyperbolic it has to be larger in size than ε₂ in both, and no such range is 0.05 eV wide. Within that stretch it comes nearest at 2.29 eV, where ε is 5.3 + 18i along a, 5.4 + 28i along b and −6.6 + 24i along c."]}, "run_times": {"this_property": ["r²SCAN single point with independent-particle optics (10 atoms, 288 k-points, 144-point k-mesh for the optics, 150 bands, k·p interpolation between the k-points): 85 s on 4 vCPUs (AMD EPYC)."]}}